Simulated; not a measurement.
{"formula": "Fr2LiLaI6", "space_group": "Fm-3m", "property": "refractive index and optical absorption", "method": {"name": "r²SCAN+rVV10 by independent particles, moved to HSE06's gap, without excitons, local fields, phonons or spin–orbit coupling", "program": "dft", "known_error": "In our tests on 54 crystals with direct gaps over 1.2 eV, it missed the refractive index measured below the gap by 3% on average, while Abbe numbers were about a quarter too high, and absorption near the edge was often only half the measured."}, "notes": ["If p, d or f levels of I form a band edge, spin–orbit coupling mixes them, which can brighten a weak or forbidden transition, though not one that parity forbids. r²SCAN+rVV10 misplaces the f levels of La, so the transitions from or to them are unreliable.", "The onsets rest on HSE06's gap, which is too narrow in such halides, and leave out excitons, which lower a real edge and so take back part of that error. In our tests on five, that gap lay from 1.5 eV under the measured edge of absorption to 0.3 above it.", "The remaining notes are on the crystal's structure and ground state.", "Nearly all the compounds of Fr from which the hull is built are copies of like elements' compounds, so a missing competing phase is likelier than usual.", "The gap of a halide in r²SCAN+rVV10 is typically 25 to 35% too narrow, by our tests.", "With spin–orbit coupling a gap in r²SCAN+rVV10 is usually too narrow, so it needn't be nearer the real one than the gap without."], "caution": "Some of these results are doubtful; see the notes after them.", "structure": {"cell": {"a": 12.121}, "sites": [["Fr", "8c", 0.25, 0.25, 0.25], ["Li", "4a", 0, 0, 0], ["La", "4b", 0.5, 0.5, 0.5], ["I", "24e", 0.2421, 0, 0]], "relaxed_in": "r²SCAN+rVV10", "starting_structure": "a guess, made by putting other elements into another crystal's structure, with its cell estimated from like compounds, by learned potentials and a fit to DFT's volumes"}, "values": {"refractive_index_at_long_wavelengths": 1.95, "electronic_permittivity": 3.81, "refractive_index_at_589_nm": 2.02, "abbe_number": 19, "onset_of_direct_absorption_at_1_per_μm_eV": 4.15, "onset_above_band_gap_eV": 0.08, "onset_of_direct_absorption_at_10_per_μm_eV": 4.43, "direct_absorption_at_589_nm_per_μm": 0, "efficiency_of_an_ideal_solar_cell_0.5_μm_thick_by_direct_absorption_percent": 0.0}, "ground_state": {"method": "r²SCAN+rVV10", "program": "dft", "energy_above_hull_meV_per_atom": 3, "magnetic_order": "none"}, "notes_on_the_results": {"notes": ["Every transition is moved up by 0.55 eV, which makes the least direct gap 4.07 eV, as in HSE06. That is also its band gap.", "The transition across r²SCAN+rVV10's least direct gap, at Γ, is forbidden or nearly so: its Kane energy 2|p|²/m is under 0.01 eV. The first transition at that point whose mean Kane energy is 1 eV or more lies 0.12 eV higher.", "Up to 11 eV, the mean ε₂, smoothed by 0.1 eV, has peaks of 5.2 at 4.8 eV and 6.5 at 7.1 eV.", "Spin–orbit coupling, which is left out, narrows the least direct gap by 0.25 eV, and may move the onsets by as much."]}, "run_times": {"this_property": ["HSE06 single point with band energies (10 atoms, 16 k-points, bands at 2 k-points): 15 s on 32 vCPUs (AMD EPYC).", "r²SCAN+rVV10 single point with independent-particle optics, 2 runs (10 atoms, 4×4×4 k-mesh): 29 s (1 k-point for the optics, 45 empty bands) and 2.6 min (86 empty bands, k·p interpolation between the k-points) on 4 vCPUs (AMD EPYC).", "Together these used 20 vCPU-minutes."]}}